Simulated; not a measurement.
{"formula": "Ti2NbCo3", "space_group": "Imma", "property": "plasma frequency and Fermi velocity", "method": {"name": "r²SCAN", "program": "The DFT code and BoltzTraP2 26.3.1", "known_error": "In our tests on 28 metals, its plasma frequencies missed the measured ones by 13% in the median and were mostly too high, most of all in the magnets Fe and FeSn, at 1.7 and 2.6 times the measured."}, "notes": ["BoltzTraP2 interpolated the bands from 1455 irreducible k-points. The sums over the Fermi surface are at 300 K, without spin–orbit coupling. The plasma frequency is Drude's, unscreened. All electrons are taken to have one mean free path λ, which isn't calculated. Correlations that make electrons heavier are left out.", "These are the figures of the magnetic order that is given, and can change much with that order.", "The remaining notes are on the crystal's structure and ground state.", "r²SCAN puts the magnetic metals Cr, Fe and Co too low in energy beside many of their compounds, so one that has been made can seem unstable, most of all where that element is among its competing phases.", "r²SCAN can give a metal moments that are too large, or that the real one lacks, and can choose the wrong order."], "values": {"plasma_frequency_eV": 3.53, "rms_fermi_velocity_1e5_m_per_s": 3.54, "resistivity_times_mean_free_path_1e-16_ohm_m2": 15.7, "lowest_plasma_frequency_eV": 3.33, "highest_plasma_frequency_eV": 3.64, "resistivity_times_mean_free_path_along_best_axis_1e-16_ohm_m2": 14.6, "resistivity_times_mean_free_path_along_worst_axis_1e-16_ohm_m2": 17.2, "spin_polarisation_of_current_percent": 5}, "structure": {"cell": {"a": 4.26, "b": 6.068, "c": 12.791}, "sites": [["Ti", "4e", 0, 0.25, 0.1662], ["Ti", "4e", 0, 0.25, 0.5016], ["Nb", "4e", 0, 0.25, 0.8308], ["Co", "4a", 0, 0, 0], ["Co", "8h", 0, 0.0116, 0.3362]], "relaxed_in": "r²SCAN", "starting_structure": "a calculated one from the Alexandria database"}, "ground_state": {"method": "r²SCAN", "program": "dft", "energy_above_hull_meV_per_atom": 10, "magnetic_order": "ferromagnetic"}, "notes_on_the_results": {"notes": ["The plasma frequency is 3.64 eV along c, 3.59 along a and 3.33 along b, with a root mean square of 3.53.", "The resistivity times λ is 14.6 × 10⁻¹⁶ Ω m² along a, 15.5 along c and 17.2 along b, with a harmonic mean of 15.7.", "The mean plasma frequency is 2.56 eV for the majority spin and 2.43 eV for the minority spin, which add in squares. In these sums the two spins have 0.41 and 0.11 states per eV and atom, with root-mean-square velocities of 2.88 and 5.32 × 10⁵ m/s. With one relaxation time, the current's spin polarisation is 5%, in favour of the majority spin."]}, "run_times": {"this_property": ["r²SCAN single point with band energies, 11 runs (12 atoms, 540 k-points, spin-polarised): from 26 s (bands at 93 k-points) to 62 s (bands at 320 k-points) on 16 vCPUs (AMD EPYC), summing to 7.2 min.", "BoltzTraP2, band interpolation and Boltzmann transport, 4 runs (12 atoms, 16 bands): from 6 s (93 irreducible k-points) to 15 s (1,455 irreducible k-points) on 4 vCPUs (AMD EPYC), summing to 36 s.", "Together these used 2.0 vCPU-hours."]}}